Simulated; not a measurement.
{"formula": "PdAl2", "space_group": "Pnma", "property": "relaxed structure and formation energy", "method": {"name": "r²SCAN", "program": "dft", "known_error": "On alloys and other crystals with few anions or none in our tests, it missed measured formation enthalpies by 0.05 eV per atom and volumes by 1.5% on average. Its competing phases and elements may have used any of our builds. Put on one zero, their energies agreed within 0.13 meV per atom in nine of ten, but about one magnetic run in fifty ended in another state."}, "notes": ["A learned potential took the relaxation's first steps, and DFT finished it. No distortion of lower symmetry was looked for, except any that an order of spins or orbitals brings, so the crystal may be unstable against one.", "The hull is built from a list of measured and predicted phases of these elements, in the same method. Most of those were relaxed by a learned potential and then loosely by DFT, which in a few left the potential's cell as it was.", "In our tests the cohesive energies of 22 transition metals missed by 0.4 eV per atom on average, and a compound carries its elements' errors in proportion.", "The states at the Fermi level are averaged over about 0.1 eV.", "A label such as Al1 counts that element's sites, in the structure's order.", "The formation energy is relative to fcc Pd (ferromagnetic in r²SCAN, unlike the real metal; the moments lower that metal by about 10 meV per Pd atom) and fcc Al."], "values": {"formation_energy_eV_per_atom": -0.62, "energy_above_hull_meV_per_atom": 51, "cohesive_energy_eV_per_atom": 4.38, "band_gap_eV": 0.0, "states_at_fermi_level_per_eV_per_atom": 0.23, "unenhanced_sommerfeld_coefficient_mJ_per_K2_per_mol_of_atoms": 0.54, "density_g_per_cm3": 5.94, "volume_Å3_per_atom": 14.95, "magnetic_order": "none", "dimensions_of_bonding": 3, "is_polar": false, "nearest_neighbours_Å": {"Pd–Al": 2.53}, "neighbours": {"Pd": "10 Al (9 at 2.53 to 2.79 and 1 at 3.14 Å) and 2 Pd at 3.09 Å [distorted anticuboctahedron]", "Al1": "5 Pd (2 at 2.66, 2 at 2.69 and 1 at 2.79 Å) and 6 Al (2 at 2.75, 1 at 2.77 and 3 at 2.90 Å)", "Al2": "5 Pd (4 at 2.53 to 2.62 and 1 at 3.14 Å) and 6 Al at 2.75 to 2.90 Å"}, "lowest_mixture_of_other_formulas": [{"formula": "Pd8Al21", "space_group": "I4_1/a", "share_of_atoms": 0.537, "formation_energy_eV_per_atom": -0.556, "structure_is_from": "the Materials Project"}, {"formula": "Pd2Al3", "space_group": "P-3m1", "share_of_atoms": 0.463, "formation_energy_eV_per_atom": -0.804, "structure_is_from": "the Materials Project"}], "energy_above_that_mixture_meV_per_atom": 51}, "structure": {"cell": {"a": 5.316, "b": 4.173, "c": 8.088}, "sites": [["Pd", "4c", 0.2286, 0.25, 0.153], ["Al", "4c", 0.0802, 0.25, 0.8222], ["Al", "4c", 0.1682, 0.25, 0.4682]], "relaxed_in": "r²SCAN", "before_relaxation": {"source": "a calculated one from the Alexandria database", "space_group": "Pnma", "cell": {"a": 5.486, "b": 4.131, "c": 8.184}, "sites": [["Pd", "4c", 0.237, 0.25, 0.1548], ["Al", "4c", 0.074, 0.25, 0.8262], ["Al", "4c", 0.1653, 0.25, 0.4674]]}}, "notes_on_the_results": {"notes": ["Another structure of this formula, one from the Materials Project in space group Fm-3m, lies 12 meV per atom below the crystal. That structure has a formation energy of −0.632 eV per atom and 17.2 Å³ per atom, and is listed with 3 atoms in its primitive cell. On its own mesh of k-points, that structure's gap is zero in r²SCAN. The Materials Project or the COD lists a sample in that space group.", "No lower state came from starting with parallel spins.", "Its electrons could fill whole bands, but these overlap the next by at least 1.48 eV."]}, "run_times": {"relaxation_and_ground_state": ["The learned potential PET-MAD, first guess at the structure, which DFT may not use (12 atoms): 13 s on 4 vCPUs (AMD EPYC).", "r²SCAN single point, 5 runs (12 atoms): from 8 s (180 k-points, light settings) to 28 s (180 k-points, spin-polarised, light settings) on 4 vCPUs (Intel Xeon), summing to 90 s.", "r²SCAN relaxation, 2 runs (12 atoms, 7 steps): 10 s (500 k-points) and 11 s (210 k-points) on 16 vCPUs.", "r²SCAN single point with band energies (12 atoms, 240 k-points, bands at 240 k-points): 10 s on 16 vCPUs (AMD EPYC).", "Together these used 15 vCPU-minutes."]}}